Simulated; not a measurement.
{"step": "Ru(Me-amd)2(CO)2* + O* → Ru(Me-amd)2(CO)* + CO2*", "covered_by": "O*, 8 in the cell, or 5.0 a nm²", "abbreviations": {"Me-amd": "N,N'-dimethylacetamidinate, C4H9N2"}, "face": "Ru(0001)", "about": "Part of a network of reactions for the thermal atomic layer deposition of Ru on itself. The slab was cut from the crystal at rev-vdW-DF2's lattice (a = 2.711, c = 4.276 Å), and is 6.4 Å thick, with its lowest 50% of atoms held. In rev-vdW-DF2's tests of this slab with Cl, CO and an adatom, a finer k-mesh than the energies' moved an energy of adsorption by up to 0.01 eV (0.5%), a wider cell (where the site was the same) by 0.01 eV (0.6%), and more held layers by 0.07 eV (3.3%), where the percentages are of those energies' mean size.", "method": "Plane-wave PAW DFT in our DFT code. rev-vdW-DF2 made the structures and vibrations, from starts that learned potentials proposed, and r²SCAN+rVV10, optB88-vdW and RPBE are single points on those structures. optB88-vdW is close kin to rev-vdW-DF2, so their agreement shows little. RPBE has no dispersion, so it binds large fragments too weakly, to the slab and to each other. A star marks what is adsorbed. Energies are electronic, with no zero-point energy unless they say so. PET-MAD ran with D3 dispersion. The slab is Ru100, with its lowest 50 atoms held, in a cell of 1.59 nm² by 27.5 Å, with a dipole correction. Its k-mesh is 2×2 shifted for structures and 3×3 shifted for energies, which are extrapolated from a Gaussian smearing of 0.2 eV. Each energy had a search for lower electronic states. rev-vdW-DF2's also tested for a magnet, and the other methods have spin only where it found one. In a bond or a structure the slab's atoms are marked (s) and the layer's (l), and z is from the slab's highest atom under the layer alone. Atoms count as bonded within 1.22 times the sum of their covalent radii plus 0.1 Å, and hollows of different stacking aren't told apart. Wavenumbers are with the slab held still, so by the reduced mass the stretch of a bond to one of its atoms is too low, by up to about half where that atom is much the lighter. The layer is held still too, so the stretch of a heavy atom's bond to one of its light atoms can be several times too low. The layer's copies are spectators, and whatever the equation names is added to them. Every structure has that same count, which stay whole on the slab but are arranged anew, and its energy is taken against the layer alone, as its own search arranged it, which needn't be the lowest way. What is added can squeeze the spectators into the rest of a small cell, which can cost more than on a wide face at this coverage. Only a metal atom that is added, bare or in a complex, may bond to spectators, and not if one of its ligands is their like. Any other bond to one counts as another species, and so as another step. Whether such a layer would form, or last at a process's temperature, isn't tested here. Each reactant and product is at its lowest found, in a cell of its own with the whole layer. But Ru(Me-amd)2(CO)2* was sought by landing the free molecule, so a lower form may lie behind a barrier. A path may pass through such a form, and the values still count from the given one.", "the_layer_alone_in_rev-vdW-DF2": {"copies_by_their_bonds": {"O to 3 Ru": 8}}, "search": "The learned potential PET-MAD began 36 scans and 80 guesses with the bonds half made, and refined the lowest. A further search put DFT's top on the clean face among the spectators. Another search began from a low pose of Ru(Me-amd)2(CO)2* that DFT had relaxed. DFT tried only the lowest few paths, and a lower one may exist. Moves between sites, of the spectators too, are taken to be faster than the step.", "known_errors": ["Against 15 barriers of small molecules on Ru, Rh, Ir and NiAl, derived from measurements (three are those of functionals that match molecular beams, one of them RPBE), the mean absolute error was 0.41 eV (46% of the mean size) in rev-vdW-DF2, 0.50 (55%) in r²SCAN+rVV10, 0.35 (39%) in optB88-vdW and 0.16 (18%) in RPBE. On average rev-vdW-DF2 put the 7 from the gas 0.56 eV (77%) too low, the 5 splittings on the surface 0.29 eV (31%) too low and the 3 recombinations 0.28 eV (22%) too high. In rev-vdW-DF2, 29 differences between them of over 0.2 eV (0.87 on average) were 58% off, and 86% had the right sign. So rev-vdW-DF2 missed our pass mark (0.2 eV and 25%, with differences under 50% off and 85% right in sign). RPBE met it. Trends between faces are barely tested. No measured case had a halogen, a precursor or a large ligand, or was on Mo or a silicide.", "In all 26 whole reactions that were checked against tabulated enthalpies (of metal halides, carbonyls and RuO₄), all four methods put the way from the gaseous precursor to the film too far uphill, by a mean 1.6 to 1.9 eV a molecule (47% to 57% of the mean size). Their spread doesn't show this error, and how it's shared among the steps is unknown.", "That check is of clean faces. Among spectators only two values were checked, water's binding among O on Ru and CO's barrier to burning among O on Rh (with 0.44 of a layer, against the measured 0.5), and the mean absolute error was 0.18 eV (20% of the mean size) in rev-vdW-DF2, 0.33 (37%) in r²SCAN+rVV10, 0.18 (21%) in optB88-vdW and 0.27 (30%) in RPBE. These are too few for a pass.", "A lower arrangement may exist. A fragment that is no step's reactant has seldom had such a start.", "Of 161 random states and tops on covered faces, a search twice as long from another seed found one lower by over 0.1 eV for 29 (18%), by 1.12 eV at most, and only a higher one for 25. It found one for 1 of the 2 that had none.", "In 14 random cases with no spin in the narrower cells, VASP's r²SCAN+rVV10 gave the saddles' heights over their two ends within 0.008 eV of this program's on average (1.0% of their mean size), and 0.04 eV at worst."], "outcome": "The top is a saddle that was converged on DFT's forces, with a negative curvature along its mode. DFT relaxations from its two sides gave the structures before and after it. Those could stop at 0.05 eV/Å, so either may be a shelf and no true minimum. It's the highest point of a path of several stages, not all of which DFT followed.", "top_above_the_reactants_eV": {"covered": {"rev-vdW-DF2": 2.7, "r²SCAN+rVV10": 2.98, "optB88-vdW": 2.67, "RPBE": 2.06, "range": "0.92 eV, 35% of their mean size (0.31 eV without RPBE)"}, "clean": {"r²SCAN+rVV10": 2.39, "optB88-vdW": 2.19, "RPBE": 1.98}}, "rates": {"about": "By transition-state theory, at kT/h over the highest in free energy of the top and the two sides, with no tunnelling, diffusion or count of equivalent paths. Where two fragments meet, a constant is per site, and is to be multiplied by both coverages. The adsorbate's atoms vibrate harmonically on a rigid slab, with imaginary modes and those under 50 cm⁻¹ raised to that, which understates the entropy of what is loosely bound. They leave out the layer's own vibrations and the entropy of its arrangements. The products apart have no energy here, so no rise to them is counted.", "°C": [200, 300, 400], "forward": {"rev-vdW-DF2_zero_point_change_to_the_top_eV": -0.08, "rev-vdW-DF2_prefactor_over_the_top_at_300_°C_per_s": "3.0e+14", "log10_rate_constant_per_s": {"rev-vdW-DF2": [-13.6, -8.6, -5.1], "r²SCAN+rVV10": [-16.6, -11.1, -7.2], "optB88-vdW": [-13.2, -8.3, -4.8], "RPBE": [-6.7, -2.9, -0.3], "range": [9.9, 8.2, 6.9], "range_without_RPBE": [3.4, 2.8, 2.4]}}}, "in_rev-vdW-DF2": {"apart": {"Ru(Me-amd)2(CO)2*": "Ru to 2 Ru; N to 1 Ru (×3); N to 2 Ru; C to 1 Ru", "O*": "O to 3 Ru"}, "along_the_path": {"before": {"eV_against_the_top_on_the_structures_mesh": -1.67, "parting_Ru1–C32_Å": 2.05, "forming_C32–O36_Å": 2.9, "bonded": "Ru to 3 Ru; N to 1 Ru; C to 3 Ru (×2); O to 1 Ru (×2); O to 3 Ru"}, "top": {"eV_against_the_top_on_the_structures_mesh": 0.0, "parting_Ru1–C32_Å": 2.08, "forming_C32–O36_Å": 1.77, "bonded": "Ru to 3 Ru; N to 1 Ru; C to 2 Ru; O to 1 Ru (×2); C to 3 Ru; O to 2 Ru"}, "after": {"eV_against_the_top_on_the_structures_mesh": -0.4, "parting_Ru1–C32_Å": 2.15, "forming_C32–O36_Å": 1.35, "bonded": "Ru to 2 Ru; N to 1 Ru; C to 2 Ru (×2); O to 1 Ru (×3)"}}, "at_the_top": {"bonds_to_the_slab_Å": {"Ru1–Ru(s)": [2.82, 2.85, 3.06], "N27–Ru(s)": [2.16], "C32–Ru(s)": [2.26, 2.35], "O33–Ru(s)": [2.15], "C34–Ru(s)": [2.03, 2.31, 2.48], "O35–Ru(s)": [2.19], "O36–Ru(s)": [2.03, 2.08]}, "own_bonds_Å": {"Ru1–N6": 2.09, "C2–N6": 1.45, "N6–C7": 1.33, "C7–C8": 1.5, "Ru1–N12": 2.13, "C7–N12": 1.34, "N12–C13": 1.46, "Ru1–N21": 2.11, "C17–N21": 1.44, "N21–C22": 1.29, "C22–C23": 1.49, "Ru1–N27": 2.32, "C22–N27": 1.42, "N27–C28": 1.48, "Ru1–C32": 2.08, "C32–O33": 1.24, "Ru1–C34": 2.02, "C34–O35": 1.25, "C32–O36": 1.77}, "bader_charge_e": -1.13, "bader_charges_e": {"Ru1": 1.03, "C2": 0.35, "N6": -1.1, "C7": 1.03, "C8": 0.01, "N12": -1.08, "C13": 0.34, "C17": 0.35, "N21": -1.15, "C22": 0.97, "C23": -0.01, "N27": -0.98, "C28": 0.3, "C32": 0.71, "O33": -1.1, "C34": 0.42, "O35": -1.08, "O36": -0.79}, "work_function_eV": {"the_layer_alone": 5.69, "with_it": 4.08}, "wavenumbers_cm-1": "472i 50 52 58 69 76 87 93 99 110 118 135 137 151 155 169 171 179 195 211 224 233 255 263 280 294 310 317 325 335 343 352 357 364 375 383 390 417 474 513 522 539 549 555 561 578 587 629 775 789 921 930 990 1008 1015 1035 1064 1077 1080 1088 1090 1105 1109 1132 1143 1175 1242 1345 1347 1357 1372 1383 1385 1388 1409 1413 1418 1421 1422 1426 1428 1432 1436 1443 1447 1453 1456 1495 1530 1651 2760 2915 2933 2935 2936 2947 2950 2975 2990 2996 2996 2997 3002 3018 3023 3029 3051 3054", "to_the_nearest_spectators_Å": ["H26–O(l) 2.20", "H25–O(l) 2.54", "H30–O(l) 2.74"], "structure_Å": "Ru1 0.00 0.00 2.35; C2 -1.64 2.12 4.27; H3 -2.07 2.09 5.28; H4 -2.45 2.33 3.55; H5 -0.92 2.94 4.21; N6 -1.00 0.86 3.97; C7 -1.28 -0.30 4.55; C8 -2.25 -0.49 5.68; H9 -3.29 -0.44 5.29; H10 -2.14 0.29 6.43; H11 -2.11 -1.47 6.16; N12 -0.62 -1.29 3.93; C13 -1.11 -2.66 3.96; H14 -2.17 -2.73 4.23; H15 -0.51 -3.29 4.64; H16 -1.02 -3.10 2.95; C17 2.23 1.64 4.07; H18 2.30 2.52 3.41; H19 3.20 1.49 4.56; H20 1.46 1.85 4.83; N21 1.83 0.50 3.29; C22 2.60 -0.46 2.91; C23 4.01 -0.69 3.35; H24 4.05 -0.76 4.45; H25 4.65 0.15 3.04; H26 4.42 -1.61 2.92; N27 1.87 -1.34 2.06; C28 1.83 -2.69 2.65; H29 1.48 -2.65 3.69; H30 2.82 -3.18 2.61; H31 1.11 -3.33 2.09; C32 -1.96 -0.34 1.74; O33 -2.80 -1.21 2.02; C34 0.13 1.83 1.52; O35 0.01 2.97 2.02; O36 -2.87 1.18 1.56; Ru(s) -0.24 -1.36 -0.11; Ru(s) -1.63 1.02 -0.03; Ru(s) 1.15 1.03 -0.04; Ru(s) 2.41 -1.30 -0.03; Ru(s) -2.93 -1.38 -0.12; Ru(s) -0.25 3.43 -0.11; Ru(s) -4.26 0.95 0.04; O(l) 5.14 -2.80 1.21; O(l) 5.09 1.83 1.18; O(l) 3.89 -5.25 1.17"}}, "notes": ["Some of the clean face's values are from a cell of another width.", "The two faces' tops are bound in unlike ways, so their difference includes a change of path."], "doubts": ["Some of these results are doubtful; see the notes after them."], "notes_on_the_results": {"doubts": ["Past the top the new bond has formed, but the products are still joined. DFT didn't follow the rest of the way, so the barrier may be too low.", "On the clean face, the new bond has already formed in the minimum before the top. DFT didn't follow the way there, so the barrier may be too low."]}, "run_times": ["a search for a fragment's layers with the learned potential PET-MAD (137 atoms): 3,325 s on 16 vCPUs (AMD EPYC).", "anneals by molecular dynamics, and relaxations with a learned potential, and not DFT (108 atoms): 91 s on one shared H100.", "relaxations with a learned potential, and not DFT (108 atoms): 1 s on one shared H100.", "rev-vdW-DF2 relaxation of a slab in our DFT code, 4 runs (108 atoms): 76 to 169 s each on 16 vCPUs (AMD EPYC).", "rev-vdW-DF2 single point on a slab in our DFT code, with a search for lower electronic states, 3 runs (108 atoms): 48 to 780 s each on 16 vCPUs (AMD EPYC).", "a search for a fragment's poses with the learned potential PET-MAD (135 atoms): 962 s on 16 vCPUs (AMD EPYC).", "a search for a step's saddles with the learned potential PET-MAD, 4 runs (136 to 144 atoms): 543 to 7,981 s each on 16 vCPUs (AMD EPYC, Intel Xeon).", "a search for a fragment's poses among spectators with the learned potential PET-MAD (143 atoms): 2,121 s on 16 vCPUs (AMD EPYC).", "rev-vdW-DF2 search for a saddle and its ends in our DFT code, with the learned potential PET-MAD choosing the steps (144 atoms): 9,998 s on 16 vCPUs (AMD EPYC).", "r²SCAN+rVV10 single point on a slab in our DFT code, with a search for lower electronic states, 2 runs (108 to 144 atoms): 284 to 519 s each on 16 vCPUs (AMD EPYC).", "optB88-vdW single point on a slab in our DFT code, with a search for lower electronic states, 2 runs (108 to 144 atoms): 93 to 215 s each on 16 vCPUs (AMD EPYC, Intel Xeon).", "RPBE single point on a slab in our DFT code, with a search for lower electronic states, 2 runs (108 to 144 atoms): 75 to 120 s each on 16 vCPUs (AMD EPYC).", "a run of our DFT code that needed more memory (144 atoms): 1,480 s on 16 vCPUs (Intel Xeon).", "rev-vdW-DF2 single point on a slab in our DFT code, with a search for lower electronic states (144 atoms): 1,259 s on 32 vCPUs (Intel Xeon).", "rev-vdW-DF2 force constants of an adsorbate by finite differences in our DFT code, 6 runs (144 atoms): 1,432 to 4,815 s each on 16 vCPUs (AMD EPYC, Intel Xeon)."]}